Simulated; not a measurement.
{"material": "amorphous Sn₀.₉Zr₀.₁O₂ on monolayer MoSe₂", "family": "amorphous insulators on monolayer channels", "design": {"channel": "MoSe2", "host": "Sn", "guest": "Zr", "share": 0.1, "nitrogen": 0}, "what": "one periodic stack of amorphous Sn₀.₉Zr₀.₁O₂ and monolayer MoSe₂, with two interfaces", "formula": "Mo12Sn39Zr4H8O90Se24", "method": "A stack is periodic, with one perfect trigonal prismatic sheet of 12 formula units between the two faces of a film of the insulator. The film was melted and quenched alone by the learned potential PET-MAD, with every mass set to 25 u, and four hydrogens on each face, which extra anions balance (two H₂O in an oxide). Restraints kept it within 21 Å, the anions apart, and each hydrogen on an anion near its face. That potential, with D3's dispersion, laid the sheet on the film and set the stack's height. Then r²SCAN+rVV10 relaxed its atoms for up to about eight steps at Γ, and r²SCAN at one other k-point lined up the sheet and the film's middle by the potentials at their atoms. The insulator's edges are medians over 6 cells of the glass alone, which PET-MAD quenched and r²SCAN relaxed. They are from PBE0 with 1/ε∞ of exact exchange, in one snapshot of PET-MAD's zero-point and 300 K vibrations. The sheet is cut from the 2H crystal, as r²SCAN+rVV10 relaxes that. Its edges are the free sheet's in HSE06, each moved as spin–orbit coupling moves r²SCAN's. The code is our DFT code, but for the crystal, the spin–orbit shifts and the glass's ε∞, which are VASP's.", "check_against_measurements": {"summary": "This method failed its check, against 20 barriers for holes by photoemission on MoS₂ and WS₂ of one or more layers. A change of insulator was 1.31 eV off (root mean square), where 0.5 was allowed and predicting no change gives 1.28. The values were 1.0 eV off, and the worst, one each of TiO₂ and ZnO, 2.5 eV. Three changes of channel on silica were 0.95 eV off, against 0.57. Six conduction edges by internal photoemission were from 0.4 eV too low to 1.4 eV too high. These figures are from before hydrogen was tethered to the anions in the melt. The channel's gap, which the barrier for electrons subtracts, is unchecked, as are the density, the permittivity and the bonds.", "properties": {}}, "caveats": ["The barriers rest on the dipoles of the film's faces, which the potential and the assumed amount of hydrogen set, and the standard errors leave that out. The potential feels no long-range field, and nothing keeps a film unpolarised. So a stack's barriers are for the film's middle, between faces whose own can differ by 2 eV. An insulator that is grown on a sheet may meet it quite differently, and its screening of the sheet's gap isn't included.", "A stack has a gap if r²SCAN gives it over 0.3 eV at its one k-point. The others are averaged in, and the mean is unsound if they are the majority.", "By our own rule, a cell is partly crystallised if its cations' strongest Bragg peak is over half a perfect crystal's. Glassy ones have 0.15 to 0.4 of it, and some lie between.", "The hybrid's gaps of these glasses can miss those of real films by about 2 eV either way. Silica's is 9.9 eV against a measured 8.9 (Afanas'ev and Stesmans, 2000).", "The quick quench leaves defects in some films, such as molecules of water, or silicon with under four anions."], "this_stack": {"electron_barrier_ev": -1.717, "hole_barrier_ev": 3.402, "r2scan_gap_at_one_k_point_ev": 0.744}, "mean_of_all_stacks": {"electron_barrier_ev": -1.547, "hole_barrier_ev": 3.233, "percent_with_a_gap": 62.5}, "partly_crystallised": false, "strongest_bragg_peak_of_the_cations": 0.324, "closest_pair_across_without_hydrogen": {"atoms": "Se–O", "angstrom": 2.92}, "hydrogens_on_no_anion": 0, "quench_ps": 15.9, "structure_from_learned_potential": {"lattice_angstrom": [[11.46, 0.0, 0.0], [-5.73, 9.924, 0.0], [0.0, 0.0, 25.44]], "sites_fractional": [["Mo", 0.1615, 0.6668, 0.0641], ["Se", 0.8276, 0.3323, 0.9995], ["Se", 0.8277, 0.3341, 0.1297], ["Mo", 0.3273, 0.9993, 0.0645], ["Se", 0.9941, 0.6671, 0.9994], ["Se", 0.9957, 0.6664, 0.1294], ["Mo", 0.1593, 0.165, 0.0645], ["Se", 0.8281, 0.8334, 0.0002], ["Se", 0.8274, 0.8319, 0.1303], ["Mo", 0.3277, 0.5007, 0.0644], ["Se", 0.9918, 0.165, 0.0007], ["Se", 0.9942, 0.1666, 0.1303], ["Mo", 0.4943, 0.833, 0.0646], ["Se", 0.1606, 0.4991, 0.9992], ["Se", 0.1615, 0.5009, 0.1296], ["Mo", 0.4931, 0.3314, 0.0649], ["Se", 0.16, 0.9991, 0.9994], ["Se", 0.1611, 0.9997, 0.1298], ["Mo", 0.6611, 0.6666, 0.0647], ["Se", 0.3269, 0.3327, 0.9995], ["Se", 0.3255, 0.3325, 0.129], ["Mo", 0.8272, 0.9988, 0.0657], ["Se", 0.495, 0.6667, 0.9995], ["Se", 0.4942, 0.6668, 0.1297], ["Mo", 0.6611, 0.166, 0.0649], ["Se", 0.3282, 0.8333, 0.9993], ["Se", 0.3274, 0.833, 0.1294], ["Mo", 0.8284, 0.4997, 0.0645], ["Se", 0.4946, 0.166, 0.9996], ["Se", 0.4938, 0.1655, 0.13], ["Mo", 0.9945, 0.8331, 0.065], ["Se", 0.6592, 0.4976, 0.0006], ["Se", 0.6612, 0.4992, 0.1292], ["Mo", 0.994, 0.333, 0.065], ["Se", 0.6619, 0.9995, 0.9998], ["Se", 0.6602, 0.9995, 0.1302], ["Sn", 0.0875, 0.8848, 0.6606], ["O", 0.8268, 0.5807, 0.2369], ["O", 0.3773, 0.7369, 0.4559], ["Sn", 0.0212, 0.8655, 0.4344], ["O", 0.8936, 0.3296, 0.5545], ["O", 0.0982, 0.5328, 0.5135], ["O", 0.8936, 0.0332, 0.5886], ["O", 0.6932, 0.4176, 0.8313], ["Sn", 0.1303, 0.7383, 0.7866], ["Sn", 0.954, 0.9034, 0.7754], ["O", 0.5391, 0.5255, 0.4628], ["O", 0.8916, 0.2922, 0.7379], ["Sn", 0.6691, 0.4802, 0.507], ["Sn", 0.2342, 0.9175, 0.3455], ["O", 0.3635, 0.108, 0.3229], ["O", 0.8765, 0.0361, 0.7938], ["O", 0.2387, 0.1532, 0.502], ["O", 0.4182, 0.5744, 0.6385], ["Sn", 0.0212, 0.1252, 0.3479], ["O", 0.6428, 0.8163, 0.5119], ["Sn", 0.0004, 0.5421, 0.5834], ["Sn", 0.518, 0.8932, 0.5034], ["O", 0.7529, 0.6492, 0.3234], ["O", 0.262, 0.2442, 0.6022], ["O", 0.5976, 0.0837, 0.7415], ["O", 0.8956, 0.4256, 0.6509], ["O", 0.4417, 0.6541, 0.7625], ["O", 0.3571, 0.5781, 0.3531], ["O", 0.9541, 0.6828, 0.6366], ["Zr", 0.4347, 0.2477, 0.6255], ["O", 0.9036, 0.4945, 0.3311], ["Sn", 0.2458, 0.5396, 0.8027], ["O", 0.8244, 0.5268, 0.5553], ["O", 0.6529, 0.7911, 0.6306], ["O", 0.6477, 0.592, 0.5689], ["Sn", 0.6885, 0.0201, 0.7913], ["O", 0.8146, 0.7673, 0.4316], ["O", 0.2153, 0.287, 0.3493], ["O", 0.4161, 0.7743, 0.5673], ["O", 0.0907, 0.0022, 0.3722], ["O", 0.7742, 0.1233, 0.6489], ["O", 0.1622, 0.5811, 0.7388], ["O", 0.7145, 0.369, 0.7414], ["Sn", 0.6528, 0.607, 0.3944], ["Sn", 0.0399, 0.21, 0.8203], ["O", 0.9447, 0.9383, 0.6922], ["O", 0.1416, 0.5093, 0.6222], ["O", 0.9113, 0.5087, 0.8825], ["Sn", 0.2482, 0.2332, 0.7295], ["O", 0.6161, 0.7647, 0.3902], ["O", 0.115, 0.096, 0.7811], ["Sn", 0.7257, 0.172, 0.4307], ["Sn", 0.7775, 0.918, 0.4492], ["O", 0.3581, 0.9282, 0.5054], ["Sn", 0.8584, 0.3758, 0.8091], ["O", 0.0915, 0.9398, 0.5874], ["O", 0.664, 0.59, 0.697], ["Zr", 0.1952, 0.7244, 0.4806], ["O", 0.856, 0.2324, 0.2409], ["O", 0.0892, 0.1767, 0.8903], ["Sn", 0.5788, 0.6924, 0.8301], ["O", 0.8971, 0.3583, 0.437], ["O", 0.0234, 0.8146, 0.8339], ["O", 0.0033, 0.6917, 0.47], ["O", 0.3157, 0.8948, 0.7793], ["O", 0.4099, 0.2096, 0.7684], ["Zr", 0.5643, 0.4049, 0.7558], ["O", 0.1222, 0.8358, 0.2804], ["O", 0.3827, 0.0841, 0.5768], ["O", 0.9986, 0.7294, 0.3724], ["O", 0.1946, 0.6603, 0.8412], ["O", 0.2658, 0.8718, 0.6633], ["O", 0.6767, 0.882, 0.725], ["O", 0.4898, 0.3267, 0.5346], ["O", 0.4737, 0.4305, 0.2429], ["O", 0.9711, 0.9747, 0.4854], ["Sn", 0.7955, 0.1346, 0.5684], ["O", 0.7706, 0.1882, 0.8357], ["O", 0.5405, 0.4352, 0.3459], ["O", 0.1306, 0.5852, 0.4077], ["O", 0.4219, 0.3596, 0.6911], ["O", 0.9735, 0.077, 0.2735], ["O", 0.6933, 0.1884, 0.3569], ["O", 0.1437, 0.3153, 0.6799], ["O", 0.0049, 0.3066, 0.3414], ["O", 0.7325, 0.6283, 0.9037], ["Sn", 0.8325, 0.3028, 0.307], ["O", 0.6016, 0.038, 0.5578], ["O", 0.9327, 0.5726, 0.7839], ["Sn", 0.8008, 0.9645, 0.662], ["Sn", 0.7555, 0.5708, 0.6299], ["Sn", 0.3292, 0.8894, 0.5907], ["O", 0.6825, 0.7212, 0.8986], ["Sn", 0.935, 0.5464, 0.4107], ["Sn", 0.0462, 0.4248, 0.6936], ["O", 0.8383, 0.1298, 0.4881], ["Sn", 0.6486, 0.4843, 0.2745], ["O", 0.5346, 0.5097, 0.8065], ["O", 0.776, 0.7388, 0.7965], ["Sn", 0.1768, 0.4475, 0.3759], ["O", 0.3713, 0.8582, 0.3418], ["Sn", 0.4106, 0.1329, 0.4974], ["O", 0.2501, 0.0839, 0.685], ["Sn", 0.5259, 0.6727, 0.5713], ["O", 0.613, 0.9662, 0.434], ["O", 0.8601, 0.0588, 0.3923], ["O", 0.1795, 0.3646, 0.4473], ["Zr", 0.7136, 0.255, 0.6844], ["O", 0.217, 0.9009, 0.4262], ["Sn", 0.9424, 0.6831, 0.2969], ["Sn", 0.5502, 0.6822, 0.6983], ["O", 0.6432, 0.3705, 0.6344], ["Sn", 0.082, 0.0863, 0.5537], ["Sn", 0.2404, 0.4062, 0.6095], ["Sn", 0.4442, 0.7654, 0.3815], ["Sn", 0.3452, 0.3623, 0.4868], ["O", 0.3818, 0.5887, 0.865], ["Sn", 0.3935, 0.0401, 0.7299], ["O", 0.404, 0.261, 0.4336], ["O", 0.3578, 0.4969, 0.5419], ["Sn", 0.3728, 0.2613, 0.358], ["O", 0.6617, 0.3116, 0.2734], ["O", 0.2237, 0.3536, 0.7835], ["O", 0.5045, 0.1416, 0.6674], ["O", 0.0438, 0.3857, 0.829], ["O", 0.6007, 0.206, 0.4736], ["Sn", 0.0165, 0.3398, 0.4936], ["O", 0.0571, 0.8245, 0.7349], ["Sn", 0.8482, 0.6329, 0.8433], ["O", 0.1, 0.2743, 0.5472], ["O", 0.5902, 0.8689, 0.8384], ["O", 0.7433, 0.5003, 0.4315], ["O", 0.1558, 0.7402, 0.5607], ["H", 0.583, 0.2332, 0.288], ["H", 0.9066, 0.1858, 0.2466], ["H", 0.4696, 0.4118, 0.2056], ["H", 0.0208, 0.0349, 0.2586], ["H", 0.3651, 0.6532, 0.8834], ["H", 0.0096, 0.5531, 0.8828], ["H", 0.1261, 0.1178, 0.8867], ["H", 0.6485, 0.3932, 0.865]]}, "structure_after_r2scan": {"lattice_angstrom": [[11.46, 0.0, 0.0], [-5.73, 9.924, 0.0], [0.0, 0.0, 25.44]], "sites_fractional": [["Mo", 0.1331, 0.6888, 0.0707], ["Se", 0.7979, 0.3548, 0.006], ["Se", 0.7997, 0.3558, 0.1369], ["Mo", 0.2986, 0.0211, 0.0715], ["Se", 0.9648, 0.6877, 0.0056], ["Se", 0.9679, 0.6893, 0.1357], ["Mo", 0.1317, 0.1879, 0.0709], ["Se", 0.798, 0.8543, 0.0062], ["Se", 0.7997, 0.8551, 0.1371], ["Mo", 0.2989, 0.5217, 0.0714], ["Se", 0.9644, 0.1878, 0.0058], ["Se", 0.9659, 0.1884, 0.1361], ["Mo", 0.4656, 0.8554, 0.0715], ["Se", 0.1324, 0.5211, 0.0056], ["Se", 0.1317, 0.5219, 0.1364], ["Mo", 0.4641, 0.3538, 0.0724], ["Se", 0.1322, 0.0214, 0.0058], ["Se", 0.1315, 0.0213, 0.1366], ["Mo", 0.632, 0.6884, 0.0721], ["Se", 0.2993, 0.3549, 0.0061], ["Se", 0.2966, 0.354, 0.1368], ["Mo", 0.7987, 0.0212, 0.0716], ["Se", 0.4663, 0.6886, 0.0062], ["Se", 0.4648, 0.6886, 0.1369], ["Mo", 0.6328, 0.1887, 0.0719], ["Se", 0.2998, 0.8557, 0.0056], ["Se", 0.2985, 0.8544, 0.1367], ["Mo", 0.7989, 0.5215, 0.0717], ["Se", 0.4658, 0.1888, 0.0066], ["Se", 0.465, 0.1866, 0.1373], ["Mo", 0.9654, 0.8549, 0.0711], ["Se", 0.6298, 0.5201, 0.0074], ["Se", 0.6321, 0.5208, 0.1373], ["Mo", 0.9649, 0.3548, 0.0712], ["Se", 0.6327, 0.0222, 0.0062], ["Se", 0.6324, 0.0216, 0.1371], ["Sn", 0.0954, 0.8774, 0.6587], ["O", 0.8263, 0.5782, 0.2351], ["O", 0.3879, 0.7342, 0.4541], ["Sn", 0.0332, 0.8678, 0.4329], ["O", 0.9031, 0.328, 0.5525], ["O", 0.1096, 0.5322, 0.5124], ["O", 0.9028, 0.0285, 0.587], ["O", 0.6994, 0.4087, 0.8289], ["Sn", 0.1371, 0.7298, 0.7849], ["Sn", 0.9606, 0.894, 0.7734], ["O", 0.5522, 0.5175, 0.4613], ["O", 0.8983, 0.283, 0.7356], ["Sn", 0.6748, 0.4527, 0.5026], ["Sn", 0.2387, 0.9163, 0.3432], ["O", 0.3687, 0.104, 0.3193], ["O", 0.8842, 0.0292, 0.7912], ["O", 0.2441, 0.1513, 0.4994], ["O", 0.4274, 0.5682, 0.6365], ["Sn", 0.0301, 0.1233, 0.3443], ["O", 0.6558, 0.8144, 0.5094], ["Sn", 0.0099, 0.5388, 0.582], ["Sn", 0.5297, 0.8889, 0.502], ["O", 0.7603, 0.6532, 0.3207], ["O", 0.2664, 0.2357, 0.6015], ["O", 0.6029, 0.0728, 0.7385], ["O", 0.903, 0.4173, 0.6494], ["O", 0.4485, 0.6451, 0.7604], ["O", 0.3662, 0.5758, 0.3514], ["O", 0.9623, 0.6757, 0.6337], ["Zr", 0.4425, 0.2414, 0.6224], ["O", 0.9162, 0.4978, 0.3275], ["Sn", 0.2538, 0.5309, 0.8004], ["O", 0.833, 0.5189, 0.5529], ["O", 0.6646, 0.7809, 0.6286], ["O", 0.6534, 0.5786, 0.5656], ["Sn", 0.695, 0.0107, 0.7889], ["O", 0.8287, 0.7735, 0.4275], ["O", 0.2233, 0.2851, 0.3468], ["O", 0.4335, 0.7743, 0.5672], ["O", 0.097, 0.9985, 0.369], ["O", 0.7815, 0.116, 0.647], ["O", 0.1696, 0.5729, 0.7367], ["O", 0.7221, 0.3577, 0.7399], ["Sn", 0.6665, 0.6097, 0.394], ["Sn", 0.0487, 0.2004, 0.8191], ["O", 0.9511, 0.93, 0.6908], ["O", 0.1494, 0.5037, 0.621], ["O", 0.9163, 0.4948, 0.8803], ["Sn", 0.2563, 0.2251, 0.7279], ["O", 0.6232, 0.7644, 0.3902], ["O", 0.1228, 0.0862, 0.7797], ["Sn", 0.7347, 0.1797, 0.4323], ["Sn", 0.7901, 0.9221, 0.4471], ["O", 0.3718, 0.9261, 0.5031], ["Sn", 0.8647, 0.3662, 0.8071], ["O", 0.0954, 0.9334, 0.5862], ["O", 0.6704, 0.5796, 0.6945], ["Zr", 0.2065, 0.7237, 0.4789], ["O", 0.8522, 0.2245, 0.241], ["O", 0.08, 0.1627, 0.8909], ["Sn", 0.5856, 0.6816, 0.8295], ["O", 0.9091, 0.3628, 0.4364], ["O", 0.031, 0.8055, 0.832], ["O", 0.0175, 0.6939, 0.4676], ["O", 0.321, 0.8877, 0.777], ["O", 0.4182, 0.2017, 0.7656], ["Zr", 0.5732, 0.3968, 0.7536], ["O", 0.1282, 0.8332, 0.2776], ["O", 0.3859, 0.0767, 0.5739], ["O", 0.0126, 0.7324, 0.3695], ["O", 0.2034, 0.6521, 0.8385], ["O", 0.2753, 0.8653, 0.662], ["O", 0.6829, 0.8745, 0.7222], ["O", 0.4899, 0.3177, 0.5336], ["O", 0.4525, 0.3795, 0.2587], ["O", 0.9815, 0.975, 0.4842], ["Sn", 0.8095, 0.1337, 0.5667], ["O", 0.7722, 0.1784, 0.8328], ["O", 0.5586, 0.4376, 0.3477], ["O", 0.1431, 0.5849, 0.4059], ["O", 0.4292, 0.3502, 0.6888], ["O", 0.9772, 0.0725, 0.2707], ["O", 0.7029, 0.1955, 0.3586], ["O", 0.1532, 0.3098, 0.6787], ["O", 0.0126, 0.3068, 0.3387], ["O", 0.7379, 0.6123, 0.9021], ["Sn", 0.8388, 0.3033, 0.3063], ["O", 0.6161, 0.0405, 0.5538], ["O", 0.9397, 0.5637, 0.7819], ["Sn", 0.8082, 0.9561, 0.6595], ["Sn", 0.7621, 0.5637, 0.626], ["Sn", 0.3428, 0.8863, 0.5896], ["O", 0.6853, 0.7035, 0.8981], ["Sn", 0.9495, 0.5497, 0.4072], ["Sn", 0.0532, 0.4163, 0.6917], ["O", 0.8518, 0.1323, 0.4858], ["Sn", 0.6501, 0.4818, 0.273], ["O", 0.5399, 0.5004, 0.8033], ["O", 0.7837, 0.7297, 0.7948], ["Sn", 0.1856, 0.4444, 0.3733], ["O", 0.3751, 0.8548, 0.3408], ["Sn", 0.4117, 0.126, 0.4933], ["O", 0.2551, 0.0742, 0.6838], ["Sn", 0.5374, 0.6648, 0.5682], ["O", 0.6236, 0.9739, 0.4337], ["O", 0.8712, 0.0588, 0.3894], ["O", 0.1886, 0.3639, 0.4451], ["Zr", 0.7203, 0.2472, 0.6817], ["O", 0.2301, 0.9084, 0.4254], ["Sn", 0.9466, 0.685, 0.294], ["Sn", 0.5581, 0.6732, 0.6964], ["O", 0.651, 0.3631, 0.6325], ["Sn", 0.092, 0.0839, 0.5524], ["Sn", 0.2493, 0.4016, 0.6074], ["Sn", 0.4513, 0.7632, 0.379], ["Sn", 0.3565, 0.3606, 0.4823], ["O", 0.3872, 0.5757, 0.8629], ["Sn", 0.4004, 0.0318, 0.7272], ["O", 0.4063, 0.2511, 0.4284], ["O", 0.3653, 0.4914, 0.5395], ["Sn", 0.386, 0.2651, 0.3508], ["O", 0.6706, 0.3132, 0.2729], ["O", 0.2333, 0.3443, 0.7828], ["O", 0.5108, 0.1331, 0.6642], ["O", 0.0501, 0.375, 0.8258], ["O", 0.6183, 0.2306, 0.4757], ["Sn", 0.0287, 0.34, 0.4917], ["O", 0.0623, 0.8135, 0.7327], ["Sn", 0.8565, 0.6236, 0.8424], ["O", 0.1049, 0.2708, 0.5475], ["O", 0.5998, 0.8595, 0.8362], ["O", 0.7608, 0.5056, 0.4283], ["O", 0.1698, 0.7382, 0.5591], ["H", 0.5887, 0.2298, 0.2819], ["H", 0.9048, 0.1793, 0.2456], ["H", 0.4199, 0.3538, 0.2229], ["H", 0.0355, 0.0497, 0.2512], ["H", 0.3691, 0.6341, 0.8849], ["H", 0.0139, 0.5372, 0.8838], ["H", 0.1124, 0.0994, 0.8912], ["H", 0.6535, 0.3839, 0.8624]]}, "definitions": "The barrier for holes is the channel's valence edge less the insulator's, and that for electrons is the insulator's conduction edge less the channel's. By our own rule, the glass's valence edge passes over one filled level for every 20 anions, which in oxides usually puts it 0.2 to 0.7 eV under the highest, and with nitrogen can put it further. Its conduction edge passes over up to as many empty levels that are spread over fewer than ten atoms.", "run_times": ["r²SCAN and HSE06 on the channel in our DFT code, 2 runs (3 to 12 atoms): 10 to 58 s each on 16 vCPUs (AMD EPYC).", "melt, quench and vibrations of the glass with PET-MAD, 6 runs (111 atoms): 1,731 to 2,697 s each on 4 vCPUs (AMD EPYC).", "r²SCAN relaxation of the glass in our DFT code, 6 runs (111 atoms): 116 to 517 s each on 16 vCPUs (AMD EPYC, Intel Xeon).", "levels of the glass in our DFT code, once with HSE06 and twice with dielectric-dependent PBE0, 6 runs (111 atoms): 345 to 764 s each on 16 vCPUs (AMD EPYC, Intel Xeon).", "melt and quench of the film with PET-MAD, 16 runs (141 atoms): 1,997 to 3,163 s each on 4 vCPUs (AMD EPYC).", "relaxation of the sheet on the film with PET-MAD and D3, 16 runs (177 atoms): 268 to 805 s each on 4 vCPUs (AMD EPYC, Intel Xeon).", "r²SCAN+rVV10 relaxation of the stack in our DFT code, 16 runs (177 atoms): 80 to 367 s each on 16 vCPUs (AMD EPYC, Intel Xeon)."]}